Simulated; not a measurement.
{"formula": "BaGdZn3GaO7", "space_group": "P6_3mc", "property": "band gap", "method": {"name": "HSE06, without phonons or spin–orbit coupling", "program": "dft", "known_error": "In our tests on 31 oxides and halides of Zn, Cd, Ga, In, Ge, Sn or Sb, HSE06's gap was nearly always narrower than the measured one, by 0.55 eV on average."}, "notes": ["HSE06 with spin–orbit coupling isn't set up here for magnets.", "The remaining notes are on the crystal's structure and ground state.", "r²SCAN can choose the wrong magnetic order, or give one to a crystal that really has none."], "caution": "The crystal's structure or ground state is in some doubt; see the notes after the results.", "values": {"band_gap_eV": 3.88, "gap_type": "direct", "valence_top_at": "Γ", "conduction_bottom_at": "Γ", "least_direct_gap_eV": 3.88, "band_gap_with_spin_orbit_eV": null}, "structure": {"cell": {"a": 6.368, "c": 10.38}, "sites": [["Ba", "2b", "1/3", "2/3", 0], ["Gd", "2b", "1/3", "2/3", 0.3469], ["Zn", "6c", 0.1701, 0.8299, 0.6614], ["Ga", "2a", 0, 0, 0.4113], ["O", "2a", 0, 0, 0.2311], ["O", "6c", 0.1573, 0.8427, 0.4704], ["O", "6c", 0.4935, 0.5065, 0.2088]], "relaxed_in": "r²SCAN", "starting_structure": "a calculated one from the Open Quantum Materials Database"}, "ground_state": {"method": "r²SCAN", "program": "dft", "energy_above_hull_meV_per_atom": 0, "band_gap_eV": 2.67, "magnetic_order": "ferromagnetic", "kind_of_order_is_decided_in_this_method": false}, "notes_on_the_results": {"notes": ["Both edges belong to the majority spin.", "The remaining notes are on the crystal's structure and ground state.", "The magnetic order is undecided, since the lowest states are too close to rank with confidence.", "The gap depends on the order: in r²SCAN and on the same k-points, another state, with opposed spins and no net moment, has a gap that is 0.06 eV wider."]}, "run_times": {"this_property": ["HSE06 single point (26 atoms, 32 k-points, spin-polarised): 4.1 min on 16 vCPUs (AMD EPYC)."]}}